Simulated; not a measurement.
{"material": "amorphous SiO₂/largely crystalline HfO₂ with an oxide layer of 75% Lu and 25% Sr", "family": "dipole layers between amorphous silica and largely crystalline hafnia", "design": {"dopant": "Lu", "codopant": "Sr", "share": 25}, "added_cations_1e14_per_cm2": {"Lu": 5.44, "Sr": 1.81}, "method": "Learned potentials made this structure. NEP89 quenched the two films, and PET-MAD relaxed them, and then, with every mass set to 25 u, melted the middle of the stack at 5000 K, held it at 3200 K for 4.5 ps, cooled it to 1400 K in 9 ps and then to 100 K, and relaxed it. r²SCAN at 500 eV (PAW, Γ point, dipole correction) then relaxed it for up to 12 steps, towards 0.12 eV/Å. Atoms tagged 0 stayed where the potentials put them, and those tagged 2 moved as one body. The undoped stacks' and crystalline oxides' values were calculated beforehand in the DFT code, with the same PAW files. A threshold shift is the vacuum step of a blank, which is the same stack with a layer of HfO₂, less this stack's.", "check_against_measurements": "This method missed its check: for six elements, differences between mean shifts were 0.32 V off, where 0.25 was allowed and predicting no change gives 0.44. That supports a large change's direction, and not its size. The other quantities are unchecked. No measured shift was compared for Lu. Measured with Sr alone, in other stacks: the most negative of five caps of unknown dose (Kirsch et al., Applied Physics Letters, 2008), whose shifts were 0.25 to 0.6 V in size (Sivasubramani et al., VLSI Symposium 2007).", "limits": "There is no silicon channel, gate metal or fixed charge, and the layer was put at the interface by hand. The potentials have no explicit long-range electrostatics. PET-MAD's energies favour large dipoles more than r²SCAN's do, so it probably exaggerates differences between layers. The slab's free faces can set its gap. The melt's height is fixed by an assumed volume for each oxide, which the added thickness mostly repeats.", "note": "This is one small glass. Its step scatters from glass to glass by 0.6 to 1.2 V, depending on the layer, so only the mean of many is a prediction. A state's shares are as the DFT code divides it among the atoms, and another division would give other shares.", "zero_of_the_shifts": "The blank only adds HfO₂ to HfO₂, which should shift nothing, yet its vacuum step lies 0.26 ± 0.05 V from that of the stack with no layer, for an unknown cause. So the zero of these shifts is unsure by about that much, and those from the blank were mostly more negative than the measured ones.", "threshold_shift_of_all_cells_V": {"mean": -0.418, "standard_error": 0.079, "cells": 126, "mean_from_the_stack_with_no_layer": -0.154}, "r2SCAN": {"vacuum_step_hafnia_less_silica_eV": -1.435, "slab_gap_eV": 4.228, "highest_filled_state_shares": {"O": 0.88, "Si": 0.03, "Hf": 0.0, "Sr": 0.0, "Lu": 0.09}, "lowest_empty_state_shares": {"O": 0.42, "Si": 0.0, "Hf": 0.57, "Sr": 0.01, "Lu": 0.0}, "threshold_shift_V": 0.158, "largest_force_left_eV_per_angstrom": 0.105, "dopants": {"Lu": {"effective_coordination_number": 4.76, "oxygen_bond_angstrom": 2.191, "share_of_its_oxygens_on_Si": 0.6, "share_of_its_oxygens_on_Hf": 0.48}, "Sr": {"effective_coordination_number": 5.1, "oxygen_bond_angstrom": 2.52, "share_of_its_oxygens_on_Si": 0.25, "share_of_its_oxygens_on_Hf": 0.67}}, "Si_O_Si_bridges": 41, "oxygens_on_one_Si": 14, "O_O_bonds": 0}, "structure_from_the_learned_potentials": {"cell_angstrom": [10.5, 10.5, 29.0], "elements": "O O O O O O Si O Si Si Si O O O O O Si Si Si O O O O O O Si Si Si O O O Si O O O O Si O O O O Si O O O O Si Si O O Si Si O O Si O O O O O Si Si Si Si O O O Si O O O Si O O Hf O O Hf Hf Hf O O O Hf O O O O Hf O O O Hf O O Hf O O O O Hf O Hf O O Hf O O O O O O Hf Hf Hf O Hf Hf O O O Hf Hf O Hf O O O Hf O Hf O O O O O O O O Hf Hf O O Hf Sr Lu O O O O O O Lu O Sr O O O Lu Lu Lu O Lu", "tags": "0100011001001011101011011001110111101000011011110111000011000001101010102222111211211221221221212221112212222111221111111222111212112121212222111111111111111111111", "positions_angstrom": [[2.609, 7.785, 8.171], [6.148, 4.089, 12.416], [5.663, 5.964, 8.388], [4.306, 8.141, 6.222], [8.296, 1.01, 6.059], [9.153, 9.314, 9.851], [9.42, 0.413, 9.705], [8.242, 5.737, 7.383], [5.286, 4.387, 8.322], [7.212, 3.961, 13.661], [10.488, 8.053, 6.336], [6.395, 3.799, 7.312], [3.978, 5.503, 11.668], [2.153, 3.563, 5.602], [5.415, 3.943, 9.87], [1.61, 9.818, 9.138], [1.184, 7.947, 12.141], [8.825, 5.439, 5.896], [1.307, 8.232, 8.98], [3.838, 4.085, 7.66], [4.96, 1.228, 10.026], [10.168, 8.368, 12.478], [0.274, 1.742, 5.892], [3.846, 2.989, 11.697], [6.656, 9.777, 10.072], [6.728, 1.001, 6.389], [0.624, 3.317, 6.137], [7.663, 6.763, 15.11], [7.659, 7.159, 9.667], [0.276, 0.833, 10.604], [6.477, 1.127, 8.017], [5.756, 0.21, 9.112], [0.993, 3.941, 12.877], [2.769, 0.671, 11.169], [2.079, 9.214, 12.621], [6.797, 8.0, 7.407], [1.333, 3.528, 9.086], [1.538, 8.068, 5.819], [9.853, 0.628, 8.087], [2.889, 5.972, 6.147], [6.051, 10.086, 5.966], [4.164, 1.432, 11.404], [2.03, 2.018, 9.041], [4.785, 4.361, 5.243], [0.553, 9.265, 14.756], [2.295, 4.758, 9.348], [1.963, 9.933, 14.081], [1.76, 0.704, 9.922], [9.567, 6.902, 5.598], [0.282, 3.618, 10.336], [7.785, 8.594, 10.417], [9.608, 8.994, 13.876], [9.976, 4.324, 5.567], [4.895, 9.647, 8.287], [7.15, 6.618, 8.2], [6.222, 2.207, 5.406], [6.093, 0.182, 14.957], [1.633, 6.589, 12.869], [7.487, 4.775, 5.133], [0.604, 3.731, 7.691], [3.409, 4.463, 6.126], [5.507, 8.925, 6.969], [6.265, 3.812, 5.692], [4.906, 4.252, 11.395], [5.08, 0.908, 12.619], [0.049, 7.833, 7.988], [6.51, 3.11, 14.866], [2.859, 7.511, 6.587], [8.434, 3.018, 13.148], [9.984, 9.557, 5.988], [8.409, 1.219, 10.708], [9.77, 0.587, 6.48], [8.828, 3.598, 21.852], [1.836, 8.849, 21.859], [7.079, 10.263, 22.338], [3.579, 1.203, 23.867], [10.477, 9.896, 20.104], [0.222, 0.64, 18.313], [1.845, 3.636, 19.617], [5.33, 2.35, 23.44], [10.441, 2.205, 19.602], [1.854, 9.975, 17.797], [3.584, 8.894, 23.818], [8.648, 9.168, 19.601], [3.428, 7.35, 16.942], [1.832, 6.127, 22.05], [7.082, 6.454, 23.862], [0.627, 3.938, 15.746], [7.08, 5.013, 22.336], [1.831, 3.6, 21.855], [7.147, 2.356, 19.447], [5.334, 3.596, 21.854], [3.58, 10.262, 22.341], [8.841, 4.428, 18.144], [8.83, 8.847, 21.856], [1.775, 2.218, 15.934], [0.082, 6.454, 23.864], [5.329, 0.876, 22.052], [7.081, 1.204, 23.862], [1.846, 2.167, 18.042], [1.736, 4.935, 14.405], [8.25, 6.244, 16.55], [8.83, 2.351, 23.438], [3.582, 3.645, 23.812], [3.56, 7.443, 19.79], [1.833, 7.598, 23.442], [1.831, 0.877, 22.051], [0.08, 1.205, 23.865], [3.582, 6.452, 23.863], [3.919, 2.303, 19.419], [0.194, 4.777, 20.219], [3.6, 4.741, 20.19], [0.081, 10.264, 22.34], [3.581, 5.013, 22.336], [7.33, 5.936, 18.392], [8.914, 10.449, 13.726], [3.486, 0.678, 18.314], [3.916, 6.063, 18.44], [7.155, 4.875, 20.22], [4.967, 9.841, 17.908], [6.241, 7.444, 15.312], [5.332, 7.599, 23.438], [1.831, 2.35, 23.44], [0.08, 8.895, 23.816], [5.078, 8.818, 19.717], [3.664, 10.195, 20.167], [6.897, 9.817, 20.204], [8.831, 0.874, 22.05], [5.508, 3.428, 19.753], [5.329, 8.848, 21.853], [1.706, 8.184, 16.462], [5.791, 7.254, 18.538], [5.332, 6.125, 22.048], [8.891, 10.336, 17.989], [7.078, 8.896, 23.812], [1.943, 1.032, 14.167], [7.081, 3.647, 23.814], [3.056, 9.272, 15.074], [0.078, 3.646, 23.811], [0.08, 5.014, 22.337], [8.831, 7.599, 23.441], [8.832, 6.126, 22.05], [3.104, 3.585, 14.901], [8.836, 3.375, 19.792], [1.159, 7.505, 19.999], [10.087, 2.553, 11.98], [5.486, 4.706, 18.167], [2.002, 5.083, 18.205], [8.767, 7.893, 14.661], [0.039, 1.282, 16.391], [1.106, 6.51, 15.508], [7.579, 8.664, 11.999], [7.19, 0.184, 12.432], [8.535, 7.268, 19.238], [8.159, 1.234, 15.865], [1.272, 7.569, 10.51], [0.415, 7.56, 17.778], [7.685, 5.46, 14.109], [5.078, 9.046, 15.891], [1.947, 5.147, 11.287], [10.438, 5.566, 17.127], [3.683, 1.36, 16.375], [4.786, 1.927, 14.629]]}, "structure_after_r2SCAN": {"cell_angstrom": [10.5, 10.5, 29.0], "elements": "O O O O O O Si O Si Si Si O O O O O Si Si Si O O O O O O Si Si Si O O O Si O O O O Si O O O O Si O O O O Si Si O O Si Si O O Si O O O O O Si Si Si Si O O O Si O O O Si O O Hf O O Hf Hf Hf O O O Hf O O O O Hf O O O Hf O O Hf O O O O Hf O Hf O O Hf O O O O O O Hf Hf Hf O Hf Hf O O O Hf Hf O Hf O O O Hf O Hf O O O O O O O O Hf Hf O O Hf Sr Lu O O O O O O Lu O Sr O O O Lu Lu Lu O Lu", "tags": "0100011001001011101011011001110111101000011011110111000011000001101010102222111211211221221221212221112212222111221111111222111212112121212222111111111111111111111", "positions_angstrom": [[2.609, 7.785, 8.171], [6.261, 3.862, 12.391], [5.663, 5.964, 8.388], [4.306, 8.141, 6.222], [8.296, 1.01, 6.059], [9.073, 9.31, 9.822], [9.375, 0.397, 9.682], [8.242, 5.737, 7.383], [5.286, 4.387, 8.322], [7.224, 3.739, 13.715], [10.488, 8.053, 6.336], [6.395, 3.799, 7.312], [4.202, 5.489, 11.676], [2.153, 3.563, 5.602], [5.512, 3.894, 9.845], [1.632, 9.818, 9.103], [1.223, 7.756, 12.076], [8.825, 5.439, 5.896], [1.309, 8.229, 8.97], [3.838, 4.085, 7.66], [4.872, 1.222, 9.972], [10.227, 8.231, 12.457], [0.274, 1.742, 5.892], [3.852, 3.019, 11.628], [6.594, 9.778, 10.13], [6.728, 1.001, 6.389], [0.624, 3.317, 6.137], [7.777, 6.54, 15.068], [7.628, 7.149, 9.675], [0.24, 0.732, 10.614], [6.477, 1.127, 8.017], [5.747, 0.21, 9.12], [0.965, 3.653, 12.922], [2.697, 0.697, 11.21], [2.172, 8.993, 12.585], [6.797, 8.0, 7.407], [1.279, 3.506, 9.103], [1.538, 8.068, 5.819], [9.853, 0.628, 8.087], [2.889, 5.972, 6.147], [6.051, 10.086, 5.966], [4.121, 1.424, 11.368], [1.979, 1.999, 9.053], [4.785, 4.361, 5.243], [0.665, 9.04, 14.739], [2.256, 4.72, 9.411], [2.077, 9.689, 14.048], [1.723, 0.677, 9.925], [9.567, 6.902, 5.598], [0.237, 3.53, 10.346], [7.729, 8.588, 10.43], [9.701, 8.802, 13.878], [9.976, 4.324, 5.567], [4.895, 9.647, 8.287], [7.15, 6.618, 8.2], [6.222, 2.207, 5.406], [6.178, -0.021, 14.775], [1.619, 6.347, 12.766], [7.487, 4.775, 5.133], [0.604, 3.731, 7.691], [3.409, 4.463, 6.126], [5.507, 8.925, 6.969], [6.265, 3.812, 5.692], [5.059, 4.204, 11.376], [5.03, 0.903, 12.582], [0.049, 7.833, 7.988], [6.425, 3.014, 14.93], [2.859, 7.511, 6.587], [8.38, 2.656, 13.324], [9.984, 9.557, 5.988], [8.393, 1.246, 10.662], [9.77, 0.587, 6.48], [8.926, 3.297, 21.797], [1.933, 8.548, 21.804], [7.176, 9.961, 22.282], [3.676, 0.902, 23.811], [10.584, 9.587, 20.05], [0.294, 0.344, 18.293], [1.963, 3.367, 19.567], [5.428, 2.048, 23.385], [10.485, 1.901, 19.557], [1.955, 9.72, 17.737], [3.681, 8.593, 23.762], [8.764, 8.838, 19.547], [3.53, 7.096, 16.874], [1.929, 5.826, 21.994], [7.179, 6.152, 23.806], [0.653, 3.686, 15.796], [7.177, 4.711, 22.28], [1.928, 3.298, 21.799], [7.214, 2.071, 19.39], [5.431, 3.295, 21.798], [3.677, 9.96, 22.285], [8.899, 4.122, 18.07], [8.927, 8.546, 21.8], [1.825, 1.968, 15.94], [0.179, 6.152, 23.808], [5.426, 0.574, 21.996], [7.178, 0.903, 23.806], [1.921, 1.883, 18.031], [1.686, 4.681, 14.425], [8.338, 6.006, 16.508], [8.927, 2.049, 23.382], [3.679, 3.343, 23.756], [3.69, 7.171, 19.727], [1.93, 7.297, 23.386], [1.928, 0.575, 21.996], [0.177, 0.903, 23.809], [3.68, 6.15, 23.807], [3.985, 2.037, 19.401], [0.289, 4.495, 20.143], [3.704, 4.475, 20.137], [0.178, 9.962, 22.284], [3.678, 4.711, 22.28], [7.406, 5.648, 18.325], [8.98, 10.245, 13.797], [3.575, 0.406, 18.289], [4.026, 5.808, 18.365], [7.239, 4.588, 20.165], [5.083, 9.609, 17.846], [6.353, 7.232, 15.236], [5.429, 7.298, 23.382], [1.928, 2.048, 23.384], [0.177, 8.594, 23.76], [5.203, 8.553, 19.646], [3.771, 9.905, 20.109], [7.02, 9.504, 20.149], [8.928, 0.572, 21.994], [5.589, 3.157, 19.7], [5.426, 8.546, 21.797], [1.8, 7.941, 16.422], [5.9, 6.998, 18.452], [5.429, 5.823, 21.992], [8.981, 10.038, 17.952], [7.175, 8.594, 23.756], [2.096, 0.786, 14.196], [7.178, 3.345, 23.758], [3.173, 9.002, 15.022], [0.175, 3.345, 23.755], [0.178, 4.713, 22.281], [8.928, 7.298, 23.385], [8.929, 5.825, 21.994], [3.114, 3.374, 14.87], [8.903, 3.088, 19.735], [1.308, 7.219, 19.962], [9.972, 2.422, 11.922], [5.577, 4.431, 18.111], [2.117, 4.82, 18.156], [8.893, 7.649, 14.629], [0.112, 1.02, 16.37], [1.135, 6.283, 15.497], [7.569, 8.59, 12.018], [7.125, 0.03, 12.66], [8.656, 6.933, 19.175], [8.255, 1.103, 15.839], [1.264, 7.56, 10.454], [0.53, 7.342, 17.77], [7.787, 5.227, 14.075], [5.183, 8.824, 15.823], [2.212, 4.783, 11.411], [10.505, 5.342, 17.171], [3.772, 1.137, 16.37], [4.756, 1.779, 14.612]]}, "run_times": ["melt and quench of 2 cells with the learned potential PET-MAD, 64 runs (163 atoms): 2,035 to 5,457 s each on 4 vCPUs (AMD EPYC, Intel Xeon).", "r²SCAN relaxation, 127 runs (163 atoms): 138 to 1,285 s each on 16 vCPUs (AMD EPYC, Intel Xeon).", "HSE06 single point, 4 runs (163 atoms): 678 to 1,212 s each on 16 vCPUs (Intel Xeon)."]}